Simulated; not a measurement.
{"property": "XPS core-level shifts at a defect", "host": "wurtzite ZnO", "formula": "ZnO", "space_group": "P6_3mc", "defect": "an interstitial Zn", "symbol": "Zn_i(+2)", "charge": 2, "series": ["Core-level shifts of the host's atoms around native defects in wurtzite ZnO"], "method": "Every value is calculated by DFT, and not measured, in the plane-wave PAW program VASP 6.6.1. The cell has 140 sites, on a lattice from r²SCAN in our DFT code, with one mean-value k-point, a cutoff of 410 eV, a finer grid for the density than usual and the PAW files O and Zn. The start is the lowest state of this charge in an earlier search of many sites, shapes and spins, in r²SCAN and HSE06. Its relaxation is in the meta-GGA r²SCAN, as a closed shell. That state's bonds, charges and core levels are used to choose at most three atoms, within 5.5 Å of the defect. On that structure, r²SCAN, the screened hybrid HSE06 and the GGA PBEsol give each one's binding energy as the difference of two total energies (ΔSCF), without and with a whole core hole. Its electron leaves the cell, the valence electrons relax, and the atoms and the other core electrons are held. The hole has no spin, and there is no spin–orbit coupling. Such an energy holds a constant of the PAW file, so only its shift is given, from a reference in the same supercell. Our own code aligns each cell with the perfect one by its far atoms' core levels, and takes out the potential of a charged defect's images, as Kumagai and Oba's point charges (Phys. Rev. B 89, 195205) in the crystal's calculated static permittivity. Bader charges are from critic2, with the smooth valence density summed in the whole density's basins, so they can differ from all-electron ones. The warm-ups start from neutral atoms' density, which in a charged cell draws a harmless warning from VASP's mixer (BRMIX).", "definitions": "A positive shift is to a higher binding energy. It's that between two peaks of one sample, with one Fermi level, in the limit of few defects. A defect that moves the Fermi level also moves all the peaks together, which isn't counted. A charged defect's own potential is counted, with no screening by free carriers or by a nearby defect of the other sign. The initial-state part is from the Kohn–Sham core level in the ground state, and the screening part is the rest, which is negative where the electrons screen the hole better than at the reference. The final state is the one that an SCF with a closed shell reached, and there are no satellites, widths or intensities. Few atoms lie beside a dilute defect, so a shift doesn't show that its peak could be seen. A small v is a vacancy.", "lab_check": "This method missed its lab check, whose mark was a mean miss of 25%. On 36 shifts of a host's atom with one or two known bonds changed, r²SCAN's mean miss was 0.63 eV, or 56% of the measured shifts' mean size (59% in HSE06 and 52% in PBEsol). Of the 34 that were measured at 0.3 eV or more, it gave 33 the right sign and 1 almost no shift, but it gave the smaller shift of Si–H in silicon the wrong sign. All are lines of O, C, Si, Ge or As, so no metal's line was checked, and none was measured at a lone defect in a bulk crystal. They are of the same bond at a surface, at an interface or in a film, where its strain, screening and charge differ. Our shift was too large in 13 of the 14 where our defect was charged (mostly O–H), and too small in 15 of the 22 where it was neutral. On 6 shifts between two forms of a guest, mostly in heavily doped or implanted samples, r²SCAN's mean miss was 2.55 eV (89%), with every sign right. Most of that miss is from two shifts in SiO₂ between forms of opposite charge, which it made about 2.5 times too large.", "known_error": "In our tests in r²SCAN, a cell about twice as large moved 35 shifts at 16 charged defects by a mean 0.02 eV (1.5% of their mean size) and at most 0.08, and 12 shifts at 6 neutral ones by a mean 0.04 eV (6%) and at most 0.15, at a deep defect in silicon. A cutoff of 600 eV with harder PAW files for the light elements moved 20 shifts by a mean 0.01 eV (0.7%). Like atoms' core levels in the perfect cells differ by up to 0.04 eV, and mostly by under 0.01, so a shift of under 0.1 eV means little. Searching 61 defects again, with three times the random moves, found a lower state at 7 of their 183 stable charges (4%).", "notes": ["A list of an atom's neighbours stops at twelve or fourteen, and may skip mere contacts, so more atoms can lie within its range of lengths."], "lines": [{"line": "Zn 2p", "atom": "Zn1", "which": "part of the defect itself, on no site of Zn's own or sharing one", "neighbours_in_r²SCAN": "6 O at 2.03 to 2.33 Å and 6 Zn at 2.42 to 2.68 Å", "Bader_charge_in_r²SCAN_e": 1.23, "against": "the line of Zn in the perfect crystal", "shift_eV": {"r²SCAN": 2.14, "HSE06": 2.2, "PBEsol": 1.95}, "agreement_between_methods": "The three methods agree on the sign. They span 0.25 eV, or 12% of their mean size.", "parts_in_r²SCAN_eV": {"initial_state": 2.28, "screening": -0.14}, "alignment_and_images_included_in_r²SCAN_eV": 0.78, "reference_sites_in_r²SCAN": [{"neighbours": "4 O at 1.97 to 1.98 Å", "Bader_charge_e": 1.27}]}, {"line": "O 1s", "atom": "O2", "which": "of the O at and around the defect, the one with the largest initial-state shift, which is on or near a site of its own, 2.0 Å from the nearest part of the defect", "neighbours_in_r²SCAN": "5 Zn at 2.03 to 2.14 Å", "Bader_charge_in_r²SCAN_e": -1.28, "against": "the line of O in the perfect crystal", "shift_eV": {"r²SCAN": 1.1, "HSE06": 1.19, "PBEsol": 1.03}, "agreement_between_methods": "The three methods agree on the sign. They span 0.16 eV, or 14% of their mean size.", "parts_in_r²SCAN_eV": {"initial_state": 1.32, "screening": -0.22}, "alignment_and_images_included_in_r²SCAN_eV": 0.76, "reference_sites_in_r²SCAN": [{"neighbours": "4 Zn at 1.97 to 1.98 Å", "Bader_charge_e": -1.27}]}], "structure_in_r²SCAN": {"shape": "One Zn lies between the sites, with 6 O at 2.03 to 2.33 Å and 6 Zn at 2.42 to 2.68 Å.", "largest_force_eV_per_Å": 0.03, "triplet_above_the_closed_shell_at_this_structure_and_k_point_eV": 1.97, "nearest_and_most_shifted_atoms": {"columns": "atom, x, y and z (Å from the defect's middle), Bader charge (e), and initial-state shift (eV; O 1s and Zn 2p) from its own site in the perfect crystal, or for one of the defect's own atoms from its reference", "rows": ["Zn1 0.000 0.000 0.000 +1.23 +2.28", "O2 -0.001 1.782 0.969 -1.28 +1.32", "O3 -1.546 -0.896 0.966 -1.28 +1.31", "O4 1.546 -0.897 0.966 -1.28 +1.31", "O5 -0.001 -1.777 -1.496 -1.27 +1.25", "O6 1.540 0.892 -1.496 -1.27 +1.26", "O7 -1.543 0.891 -1.498 -1.27 +1.26", "Zn8 -0.005 2.135 -1.142 +1.24 +1.71", "Zn9 1.848 -1.067 -1.147 +1.25 +1.71", "Zn10 -1.850 -1.066 -1.145 +1.25 +1.71", "Zn11 1.723 0.992 1.792 +1.26 +1.22", "Zn12 -1.724 0.993 1.793 +1.26 +1.22", "Zn13 0.000 -2.001 1.782 +1.26 +1.22", "Zn14 3.230 1.859 -0.925 +1.28 +0.78", "Zn15 -3.233 1.859 -0.925 +1.28 +0.79", "Zn16 0.000 -3.729 -0.946 +1.28 +0.78"]}, "primitive_cell_Å": ["3.2354 0.0000 0.0000", "-1.6177 2.8020 0.0000", "0.0000 0.0000 5.2115"], "supercell_matrix": [[2, 4, -1], [1, -3, -1], [-4, -3, -1]], "nearest_image_Å": 12.4}, "run_times": ["r²SCAN relaxation in VASP, with core levels and a triplet's single point (141 atoms): 811 s on 16 vCPUs (AMD EPYC).", "r²SCAN relaxation of the perfect cell in VASP, with core levels (140 atoms): 606 s on 16 vCPUs (AMD EPYC).", "r²SCAN single point in VASP, and its Bader charges in critic2, 2 runs (140 to 141 atoms): 525 to 718 s each on 16 vCPUs (AMD EPYC).", "r²SCAN single points without a core hole and with each, in VASP, from a semilocal warm-up, 3 runs (140 to 141 atoms): 648 to 1,664 s each on 16 vCPUs (AMD EPYC).", "HSE06 single point without a core hole, in VASP, from a semilocal warm-up, 2 runs (140 to 141 atoms): 999 to 1,537 s each on 16 vCPUs (AMD EPYC, Intel Xeon).", "HSE06 single point with a core hole, in VASP, from a semilocal warm-up, 4 runs (140 to 141 atoms): 1,057 to 1,996 s each on 16 vCPUs (AMD EPYC, Intel Xeon).", "PBEsol single points without a core hole and with each, in VASP, from a semilocal warm-up, 3 runs (140 to 141 atoms): 511 to 560 s each on 16 vCPUs (AMD EPYC).", "PBEsol single point without a core hole, in VASP, from a semilocal warm-up (140 atoms): 241 s on 16 vCPUs (AMD EPYC)."]}